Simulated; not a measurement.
{"step": "SiH2SiH2* → 2 SiH2*", "face": "Mo(111)", "about": "Part of a network of reactions for the thermal atomic layer deposition of Mo on itself. The slab was cut from the crystal at rev-vdW-DF2's lattice (a = 3.149 Å), and is 9.7 Å thick, with its lowest 50% of atoms held. In rev-vdW-DF2 its surface energy is 8% above that of the lowest face that was tried, (110). In rev-vdW-DF2's tests of this slab with Cl, CO and an adatom, a finer k-mesh than the energies' moved an energy of adsorption by up to 0.03 eV (1.5%), a wider cell (where the site was the same) by 0.010 eV (0.6%), and more held layers by 0.06 eV (3.7%), where the percentages are of those energies' mean size.", "method": "Plane-wave PAW DFT in our DFT code. rev-vdW-DF2 made the structures and vibrations, from starts that learned potentials proposed, and r²SCAN+rVV10, optB88-vdW and RPBE are single points on those structures. optB88-vdW is close kin to rev-vdW-DF2, so their agreement shows little, and RPBE has no dispersion, so it binds large fragments too weakly. A star marks what is adsorbed. Each fragment is alone in its cell on a clean face, where a film that grows is crowded and rough. Energies are electronic, with no zero-point energy unless they say so. The slab is Mo84, with its lowest 42 atoms held, in a cell of 1.20 nm² by 25 Å, with a dipole correction. Its k-mesh is 2×2 shifted for structures and 3×3 shifted for energies, which are extrapolated from a Gaussian smearing of 0.2 eV. Each energy had a search for lower electronic states. rev-vdW-DF2's also tested for a magnet, and the other methods have spin only where it found one. Wavenumbers are with the slab held still, so by the reduced mass the stretch of a bond to one of its atoms is too low, by up to about half where that atom is much the lighter. Reactants and products are each at their lowest found, and apart, from runs that aren't among those timed here. Atoms count as bonded within 1.22 times the sum of their covalent radii plus 0.1 Å, and hollows of different stacking aren't told apart.", "search": "The learned potential PET-MAD began 18 scans and 40 guesses with the bonds half made, and refined the lowest, which it also tried at 24 other places. Another learned potential climbed from 32 copies of the lowest tops. DFT tried 3 of the lowest paths, and a lower one may exist. Moves between sites and conformers are taken to be faster than the step. One calculator jumped between all these structures, which is the likely cause of any warning on its trajectory's energy.", "known_errors": ["Against 15 barriers of small molecules on Ru, Rh, Ir and NiAl, derived from measurements (three are those of functionals that match molecular beams, one of them RPBE), the mean absolute error was 0.41 eV (46% of the mean size) in rev-vdW-DF2, 0.50 (55%) in r²SCAN+rVV10, 0.35 (39%) in optB88-vdW and 0.16 (18%) in RPBE. On average rev-vdW-DF2 put the 7 from the gas 0.56 eV (77%) too low, the 5 splittings on the surface 0.29 eV (31%) too low and the 3 recombinations 0.28 eV (22%) too high. In rev-vdW-DF2, 29 differences between them of over 0.2 eV (0.87 on average) were 58% off, and 86% had the right sign. So rev-vdW-DF2 missed our pass mark (0.2 eV and 25%, with differences under 50% off and 85% right in sign). RPBE met it. Trends between faces are barely tested. No measured case had a halogen, a precursor or a large ligand, or was on Mo or a silicide.", "A random 162 steps were searched again on PET-MAD alone, about three times as hard and from another seed. In rev-vdW-DF2 its top was over 0.1 eV lower (about 14% of a typical barrier) in 24, and that much higher in 11. Only 10 of the lower ones were converged saddles that lead to the products, and those were at most 0.5 eV lower.", "As a test of the program alone, VASP made r²SCAN+rVV10 single points on the same structures for 1099 steps of smaller fragments without spin. Its barriers differed from our DFT code's by a mean 0.004 eV (0.6% of their mean size), and by at most 0.03."], "outcome": "The top is a saddle that was converged on DFT's forces, with a negative curvature along its mode. DFT relaxations from its two sides gave the structures before and after it. Those could stop at 0.05 eV/Å, so either may be a shelf and no true minimum. The saddle's mode hardly changes the reacting Si–Si distance, so it's mainly another motion, such as a turn, a slide or an approach to the slab.", "top_above_the_reactants_eV": {"rev-vdW-DF2": 0.66, "r²SCAN+rVV10": 0.75, "optB88-vdW": 0.64, "RPBE": 0.7, "range": "0.11 eV, 16% of their mean size (0.11 eV without RPBE)"}, "reaction_energy_eV": {"rev-vdW-DF2": -1.34, "r²SCAN+rVV10": -1.62, "optB88-vdW": -1.13, "RPBE": -1.25, "range": "0.49 eV, 37% of their mean size (0.49 eV without RPBE)", "signs": "agree"}, "rates": {"about": "By transition-state theory, at kT/h over the highest in free energy of the top and the two sides, with no tunnelling, diffusion or count of equivalent paths. Where two fragments meet, a constant is per site, and is to be multiplied by both coverages. The adsorbate's atoms vibrate harmonically on a rigid slab, with imaginary modes and those under 50 cm⁻¹ raised to that, which understates the entropy of what is loosely bound.", "°C": [200, 300, 400], "forward": {"rev-vdW-DF2_zero_point_change_to_the_top_eV": -0.08, "rev-vdW-DF2_prefactor_over_the_top_at_300_°C_per_s": "1.3e+13", "log10_rate_constant_per_s": {"rev-vdW-DF2": [6.9, 8.0, 8.8], "r²SCAN+rVV10": [5.9, 7.2, 8.1], "optB88-vdW": [7.1, 8.2, 9.0], "RPBE": [6.5, 7.7, 8.6], "range": [1.2, 1.0, 0.9], "range_without_RPBE": [1.2, 1.0, 0.9]}}, "backward": {"rev-vdW-DF2_zero_point_change_to_the_top_eV": -0.02, "rev-vdW-DF2_prefactor_over_the_top_at_300_°C_per_s": "3.1e+13", "log10_rate_constant_per_s": {"rev-vdW-DF2": [-7.8, -4.0, -1.3], "r²SCAN+rVV10": [-11.7, -7.2, -4.0], "optB88-vdW": [-5.3, -1.9, 0.4], "RPBE": [-7.2, -3.5, -0.9], "range": [6.4, 5.3, 4.4], "range_without_RPBE": [6.4, 5.3, 4.4]}}}, "in_rev-vdW-DF2": {"apart": {"SiH2SiH2*": "Si to 3 Mo (×2); H to 1 Mo (×2)", "SiH2*": "Si to 7 Mo; H to 1 Mo (×2)"}, "along_the_path": {"before": {"eV_against_the_top_on_the_structures_mesh": -0.64, "parting_Si1–Si4_Å": 2.5, "bonded": "Si to 3 Mo (×2); H to 1 Mo (×2)"}, "top": {"eV_against_the_top_on_the_structures_mesh": 0.0, "parting_Si1–Si4_Å": 3.24, "bonded": "Si to 4 Mo; H to 1 Mo (×2); Si to 3 Mo"}, "after": {"eV_against_the_top_on_the_structures_mesh": -0.02, "parting_Si1–Si4_Å": 3.33, "bonded": "Si to 4 Mo; H to 1 Mo (×2); Si to 3 Mo"}}, "at_the_top": {"bonds_to_the_slab_Å": {"Si1–Mo(s)": [2.45, 2.65, 2.97, 3.12], "H3–Mo(s)": [2.13], "Si4–Mo(s)": [2.51, 2.6, 2.67], "H6–Mo(s)": [1.97]}, "own_bonds_Å": {"Si1–H2": 1.56, "Si1–H3": 1.59, "Si4–H5": 1.51, "Si4–H6": 1.63}, "bader_charge_e": -0.81, "bader_charges_e": {"Si1": 0.84, "H2": -0.63, "H3": -0.63, "Si4": 0.85, "H5": -0.64, "H6": -0.61}, "work_function_eV": {"clean": 4.27, "with_it": 4.48}, "d_band_centre_of_the_bonded_atoms_when_clean_eV": -0.13, "largest_move_of_a_slab_atom_Å": 0.17, "wavenumbers_cm-1": "245i 97 168 193 215 299 304 407 446 480 598 639 861 1121 1394 1594 1740 2059", "structure_Å": "Si1 0.00 0.00 1.58; H2 -1.44 0.07 2.18; H3 0.40 -1.50 1.96; Si4 3.19 0.53 1.55; H5 3.48 0.76 3.01; H6 3.38 -1.09 1.51; Mo(s) -0.26 -0.12 -0.85; Mo(s) 1.38 1.74 0.14; Mo(s) -2.71 0.35 0.07; Mo(s) 0.56 -2.51 0.09; Mo(s) 3.96 1.37 -0.69; Mo(s) 4.75 -1.08 0.09"}}, "run_times": ["a search for a fragment's poses with the learned potential PET-MAD (90 atoms): 280 s on 16 vCPUs (Intel Xeon).", "a search for a step's saddles with the learned potential PET-MAD (90 atoms): 766 s on 16 vCPUs (Intel Xeon).", "rev-vdW-DF2 search for a saddle and its ends in our DFT code, with the learned potential PET-MAD choosing the steps, 2 runs (90 atoms): 442 to 1,641 s each on 16 vCPUs (AMD EPYC).", "rev-vdW-DF2 relaxation of a slab in our DFT code (84 atoms): 71 s on 16 vCPUs (Intel Xeon).", "rev-vdW-DF2 single point on a slab in our DFT code, with a search for lower electronic states, 3 runs (84 to 90 atoms): 55 to 929 s each on 16 vCPUs (AMD EPYC, Intel Xeon).", "r²SCAN+rVV10 single point on a slab in our DFT code, with a search for lower electronic states, 2 runs (84 to 90 atoms): 183 to 308 s each on 16 vCPUs (AMD EPYC).", "optB88-vdW single point on a slab in our DFT code, with a search for lower electronic states, 2 runs (84 to 90 atoms): 81 to 86 s each on 16 vCPUs (AMD EPYC, Intel Xeon).", "RPBE single point on a slab in our DFT code, with a search for lower electronic states, 2 runs (84 to 90 atoms): 85 to 168 s each on 16 vCPUs (AMD EPYC, Intel Xeon).", "searches for saddles and their ends with a learned potential, and not DFT (90 atoms): 35 s on one shared H100.", "rev-vdW-DF2 force constants of an adsorbate by finite differences in our DFT code (90 atoms): 733 s on 16 vCPUs (AMD EPYC)."]}